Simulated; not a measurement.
{"formula": "MgGaAlTeSe3", "space_group": "P1", "property": "band gap under pressure", "method": {"name": "r²SCAN+rVV10, from cells of slightly less and more volume with the shape and atoms relaxed, at 0 K", "program": "dft", "known_error": "In our tests of r²SCAN on nine mostly stiff crystals without moments, the gap's dE/d ln V was on average 1.0 eV from the measured one and its dE/dP 7 meV per GPa, though a soft crystal's error per GPa can be many times that."}, "notes": ["The slopes leave out spin–orbit coupling, which can change them.", "The remaining notes are on the crystal's structure and ground state.", "The gap in r²SCAN+rVV10 is typically 20 to 30% too narrow, by our tests."], "values": {"gap_slope_with_pressure_meV_per_GPa": null, "gap_slope_with_log_volume_eV": null, "least_direct_gap_slope_with_log_volume_eV": -3.11, "hydrostatic_bulk_modulus_GPa": 37.9}, "structure": {"cell": {"a": 5.798, "b": 5.914, "c": 6.777, "alpha": 114.26, "beta": 114.51, "gamma": 91.06}, "sites": [["Mg", "1a", 0, 0, 0], ["Ga", "1a", 0.5276, 0.4895, 0.0132], ["Al", "1a", 0.7862, 0.2624, 0.5235], ["Te", "1a", 0.4071, 0.8624, 0.2974], ["Se", "1a", 0.1528, 0.1306, 0.7461], ["Se", "1a", 0.6255, 0.5963, 0.7429], ["Se", "1a", 0.9007, 0.3941, 0.2786]], "relaxed_in": "r²SCAN+rVV10", "starting_structure": "a calculated one from the Open Quantum Materials Database"}, "ground_state": {"method": "r²SCAN+rVV10", "program": "dft", "energy_above_hull_meV_per_atom": 37, "band_gap_eV": 2.43, "band_gap_with_spin_orbit_eV": 2.35, "magnetic_order": "none"}, "notes_on_the_results": {"notes": ["With 2% less and more volume (steps of 0.02 in ln V), and the shape and atoms relaxed, the pressure changes by +0.79 and −0.72 GPa, which is a bulk modulus of 37.9 GPa. Each 1% of volume changes a by 0.36%, b by 0.36% and c by 0.24%, and the angles too.", "The r²SCAN+rVV10 gap changes by +46 meV when squeezed and by −73 meV when stretched. Those make no single slope, as the bottom of the conduction bands moves to another k-point when squeezed. The squeezed side alone gives a dE/d ln V of −2.29 eV and the stretched side −3.65, and neither counts as a result.", "The least direct gap changes by +59 meV when squeezed and by −65 meV when stretched, so its dE/d ln V is −3.11 eV and its dE/dP is 82.2 meV per GPa."]}, "run_times": {"this_property": ["r²SCAN+rVV10 relaxation in a fixed cell, 9 runs (7 atoms, 252 k-points): from 18 s (1 step) to 48 s (5 steps) on 16 vCPUs (AMD EPYC), summing to 5.2 min.", "r²SCAN+rVV10 single point with band energies, 3 runs (7 atoms, 4×4×4 k-mesh, bands at 107 k-points): 10 to 13 s each on 16 vCPUs (AMD EPYC), summing to 36 s.", "Together these used 92 vCPU-minutes."]}}